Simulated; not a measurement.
{"formula": "SrPd2Ge", "space_group": "Pmmn", "property": "electric field gradients and quadrupole couplings", "method": {"name": "r²SCAN", "program": "our DFT code", "known_error": "In our tests on 74 crystals, 83 quadrupole couplings of various elements lay typically 10% from the measured ones, and within 25% four times in five, though small ones can be far off."}, "notes": ["The gradients are for atoms at rest. Vzz is the tensor's principal value of largest size. A coupling is the size of eQVzz/h, for the isotope's tabulated quadrupole moment Q (Stone, IAEA, INDC(NDS)-0833, 2021).", "The gradient at Pd is what is left of large parts that cancel. In our repeats of gradients over 0.3 × 10²¹ V/m² that passed our other checks, our DFT code's and VASP's sizes differed by over a quarter at 3 of 36 sites of Pd and 12 of 55 of Pt."], "caution": "Some of these results are doubtful; see the notes after them.", "structure": {"origin_choice": 2, "cell": {"a": 4.374, "b": 6.926, "c": 5.772}, "sites": [["Sr", "2a", 0.25, 0.25, 0.1373], ["Pd", "4e", 0.25, 0.0538, 0.6287], ["Ge", "2b", 0.25, 0.75, 0.3763]], "relaxed_in": "r²SCAN", "starting_structure": "a calculated one from the Alexandria database"}, "values": {"sites": {"Sr": {"Vzz_1e21_V_per_m2": -7.26, "asymmetry": 0.02, "isotope": "87Sr", "quadrupole_coupling_size_MHz": 53.6, "highest_NQR_line_MHz": 8.93}, "Pd": {"Vzz_1e21_V_per_m2": 11.5, "asymmetry": 0.08, "isotope": "105Pd", "quadrupole_coupling_size_MHz": 184, "highest_NQR_line_MHz": 55.2}, "Ge": {"Vzz_1e21_V_per_m2": 6.52, "asymmetry": 0.3, "Vzz_axis": "along c", "isotope": "73Ge", "quadrupole_coupling_size_MHz": 30.9, "highest_NQR_line_MHz": 5.11}}}, "ground_state": {"method": "r²SCAN", "program": "our DFT code", "energy_above_hull_meV_per_atom": 18, "magnetic_order": "none"}, "notes_on_the_results": {"notes": ["By Löwdin's projections, Ge's p orbital along the axis of Vzz holds 0.99 electrons, and the two across it 1.02 each on average. These counts move charge from anions to cations, so they compare only between sites with like neighbours, and to about 0.03 electron. In our tests an imbalance of under 0.2 electron followed the gradient poorly.", "At Sr and Pd, a coarser mesh of k-points may change the gradient by up to a quarter, or by 0.04 × 10²¹ V/m² where it is small.", "The remaining notes are on the crystal's structure and ground state.", "Another structure of this formula, one from Alexandria in space group Pnma, lies 12 meV per atom below the crystal."]}, "run_times": {"this_property": ["Our DFT code, r²SCAN single point with electric field gradients, 2 runs (8 atoms): 12 s (1,056 k-points) and 21 s (2,268 k-points) on 16 vCPUs (AMD EPYC).", "Our DFT code, r²SCAN single point (8 atoms, 480 k-points): 44 s on 4 vCPUs (Intel Xeon).", "Together these used 12 vCPU-minutes."]}}